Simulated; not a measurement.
{"material": "amorphous SiO₂/largely crystalline HfO₂ with an oxide layer of 75% Ce and 25% Gd", "family": "dipole layers between amorphous silica and largely crystalline hafnia", "design": {"dopant": "Ce", "codopant": "Gd", "share": 25}, "added_cations_1e14_per_cm2": {"Ce": 5.44, "Gd": 1.81}, "method": "Learned potentials made this structure. NEP89 quenched the two films, and PET-MAD relaxed them, and then, with every mass set to 25 u, melted the middle of the stack at 5000 K, held it at 3200 K for 4.5 ps, cooled it to 1400 K in 9 ps and then to 100 K, and relaxed it. r²SCAN in VASP at 420 eV (PAW, Γ point, dipole correction) then relaxed it for up to 12 steps, towards 0.12 eV/Å. Atoms tagged 0 stayed where the potentials put them, and those tagged 2 moved as one body. A threshold shift is the vacuum step of a blank, which is the same stack with a layer of HfO₂, less this stack's. The learned potential is poor for open 4f shells, so it melted Y in place of Gd, and only the DFT relaxation tells the two apart. There Gd is trivalent, with its 4f electrons held in the core, so their levels are left out of the gap. Our DFT code has no PAW file of Eu, Gd or Yb with 4f in the core, so VASP calculated these cells. The undoped ones are our DFT code's.", "check_against_measurements": "This method missed its check: for six elements, differences between mean shifts were 0.32 V off, where 0.25 was allowed and predicting no change gives 0.44. That supports a large change's direction, and not its size. The other quantities are unchecked. No measured shift was compared for Ce. Measured with Gd alone, in other stacks: about −0.35 V from a cap of unknown dose, though +0.11 V without the gate's silicon overlayer (Caraveo-Frescas et al., Applied Physics Letters, 2012).", "limits": "There is no silicon channel, gate metal or fixed charge, and the layer was put at the interface by hand. The potentials have no explicit long-range electrostatics. PET-MAD's energies favour large dipoles more than r²SCAN's do, so it probably exaggerates differences between layers. The slab's free faces can set its gap. The melt's height is fixed by an assumed volume for each oxide, which the added thickness mostly repeats.", "note": "This is one small glass. Its step scatters from glass to glass by 0.6 to 1.2 V, depending on the layer, so only the mean of many is a prediction. A state's shares are of its weight inside VASP's PAW spheres, and another division would give other shares.", "zero_of_the_shifts": "The blank only adds HfO₂ to HfO₂, which should shift nothing, yet its vacuum step lies 0.26 ± 0.05 V from that of the stack with no layer, for an unknown cause. So the zero of these shifts is unsure by about that much, and those from the blank were mostly more negative than the measured ones.", "threshold_shift_of_all_cells_V": {"mean": -0.508, "standard_error": 0.065, "cells": 121, "mean_from_the_stack_with_no_layer": -0.233}, "r2SCAN": {"vacuum_step_hafnia_less_silica_eV": -1.0, "slab_gap_eV": 1.443, "highest_filled_state_shares": {"O": 0.94, "Si": 0.0, "Hf": 0.06, "Ce": 0.0, "Gd": 0.0}, "lowest_empty_state_shares": {"O": 0.01, "Si": 0.0, "Hf": 0.0, "Ce": 0.99, "Gd": 0.0}, "threshold_shift_V": -0.645, "largest_force_left_eV_per_angstrom": 0.149, "dopants": {"Ce": {"effective_coordination_number": 4.79, "oxygen_bond_angstrom": 2.21, "share_of_its_oxygens_on_Si": 0.27, "share_of_its_oxygens_on_Hf": 0.62}, "Gd": {"effective_coordination_number": 5.27, "oxygen_bond_angstrom": 2.288, "share_of_its_oxygens_on_Si": 0.55, "share_of_its_oxygens_on_Hf": 0.45}}, "Si_O_Si_bridges": 41, "oxygens_on_one_Si": 14, "O_O_bonds": 0}, "structure_from_the_learned_potentials": {"cell_angstrom": [10.5, 10.5, 29.0], "elements": "O O O O O O Si Si Si O O O Si O Si Si Si Si O O O O O Si O O O Si O O Si O O O Si O O O Si O O Si O O O O O Si Si O Si O O O O O Si O O Si O Si O Si Si Si O O Si O O O O Hf Hf O Hf Hf O O Hf O O O Hf O O O O O O O Hf O Hf O O O O O Hf Hf O O O Hf Hf Hf O Hf O Hf O O O Hf O Hf O O O O O Hf O O O O O Hf O O Hf O Hf O O O Hf O O Hf Hf O O O Ce O Ce Gd O Ce O Ce O Gd Ce O O Ce O O O O O O O", "tags": "11001100000011010001100001110101101101101100000100001011100001010101011112222112122221212122212121222122211211112112121221211112221211111111221211111111111111111111111", "positions_angstrom": [[5.904, 7.204, 12.547], [3.176, 5.522, 10.663], [2.245, 6.961, 5.787], [9.739, 0.756, 5.0], [0.707, 1.108, 10.839], [7.302, 9.958, 9.906], [4.377, 3.445, 6.568], [8.325, 4.834, 6.349], [2.793, 5.748, 6.715], [3.972, 4.904, 5.936], [1.731, 2.239, 8.638], [9.006, 8.667, 5.328], [4.278, 0.817, 11.659], [5.052, 1.617, 12.821], [6.05, 4.673, 8.576], [7.79, 0.093, 11.364], [5.438, 9.182, 6.404], [8.047, 7.608, 6.125], [8.058, 1.578, 6.771], [3.173, 1.813, 10.988], [8.743, 7.016, 12.954], [2.16, 9.079, 7.537], [0.265, 2.458, 6.577], [9.608, 6.411, 8.359], [4.755, 3.789, 8.129], [6.942, 3.837, 9.625], [2.928, 7.381, 12.801], [0.297, 10.068, 11.031], [3.973, 8.956, 5.729], [9.174, 3.835, 10.853], [6.451, 1.424, 6.649], [7.669, 1.71, 11.151], [2.863, 3.096, 16.042], [10.213, 9.863, 7.207], [10.433, 3.892, 11.852], [1.32, 3.536, 11.052], [1.187, 9.284, 5.13], [5.482, 6.033, 9.375], [9.176, 2.97, 14.411], [9.506, 5.06, 7.461], [4.651, 9.235, 15.227], [6.199, 5.685, 16.981], [5.422, 9.258, 8.048], [1.712, 4.614, 7.187], [3.032, 2.526, 6.454], [6.487, 8.022, 5.998], [5.645, 2.652, 5.936], [3.856, 6.516, 9.594], [9.346, 2.083, 5.911], [3.34, 6.514, 8.028], [2.411, 8.58, 6.002], [6.914, 4.845, 7.195], [3.727, 9.89, 12.269], [8.411, 7.38, 7.734], [0.316, 9.449, 9.582], [9.313, 10.066, 11.627], [1.78, 2.166, 10.28], [0.404, 7.352, 8.131], [8.251, 6.157, 5.412], [1.647, 2.975, 7.209], [6.047, 0.08, 5.845], [2.912, 8.604, 11.707], [5.942, 1.275, 8.182], [7.637, 3.308, 10.994], [10.173, 9.781, 5.586], [5.932, 10.413, 9.098], [8.738, 3.546, 5.427], [4.99, 0.279, 10.321], [0.667, 8.96, 8.151], [6.973, 4.167, 12.195], [1.364, 9.127, 11.796], [8.834, 4.494, 14.777], [5.256, 6.343, 18.181], [2.077, 4.469, 22.467], [9.074, 4.463, 22.474], [0.326, 0.328, 22.176], [0.331, 7.053, 23.569], [7.337, 5.825, 19.757], [5.445, 10.004, 20.316], [7.328, 5.578, 22.189], [10.359, 1.028, 19.723], [7.328, 0.329, 22.183], [5.58, 5.909, 24.0], [0.31, 3.05, 21.985], [3.827, 1.8, 23.568], [6.554, 2.663, 18.071], [2.076, 0.66, 23.986], [1.634, 5.395, 14.565], [5.574, 3.097, 23.953], [2.871, 7.043, 19.619], [2.086, 8.353, 23.932], [3.844, 8.302, 21.98], [0.322, 1.801, 23.568], [3.252, 7.067, 16.051], [3.835, 7.055, 23.568], [1.988, 4.609, 20.314], [9.081, 8.35, 23.946], [10.049, 0.449, 17.76], [2.081, 5.913, 23.992], [2.069, 3.1, 23.935], [5.581, 9.715, 22.464], [0.264, 4.744, 19.233], [9.077, 0.655, 23.993], [3.83, 0.329, 22.174], [5.585, 8.351, 23.943], [6.528, 2.286, 20.062], [2.564, 5.107, 16.334], [5.58, 4.464, 22.476], [10.1, 2.865, 13.066], [3.9, 5.409, 19.775], [7.513, 5.224, 17.846], [4.581, 2.677, 17.301], [5.572, 0.654, 23.991], [4.642, 1.973, 19.445], [10.194, 2.91, 18.55], [7.325, 1.801, 23.576], [5.533, 6.635, 20.614], [9.076, 9.714, 22.466], [4.104, 9.125, 18.276], [9.084, 5.907, 23.997], [3.835, 3.05, 21.987], [0.959, 5.135, 17.38], [3.832, 5.577, 22.184], [1.149, 8.066, 19.754], [1.337, 8.716, 17.889], [9.861, 9.577, 19.927], [2.146, 9.723, 20.428], [9.068, 3.098, 23.951], [7.323, 3.048, 21.99], [2.079, 9.719, 22.46], [8.925, 4.693, 20.33], [0.327, 5.576, 22.183], [5.482, 8.2, 19.429], [7.391, 7.81, 19.018], [2.496, 5.432, 12.583], [10.213, 6.754, 19.219], [3.544, 0.852, 17.381], [3.619, 4.316, 18.131], [3.537, 0.318, 19.396], [1.77, 10.319, 15.687], [0.325, 8.3, 21.983], [7.333, 7.055, 23.575], [2.993, 9.027, 16.592], [7.334, 8.299, 21.985], [8.294, 1.462, 19.63], [0.373, 5.342, 12.4], [7.652, 6.522, 11.462], [7.749, 2.173, 14.403], [9.226, 8.699, 17.725], [10.036, 6.2, 14.539], [3.533, 8.009, 10.288], [6.304, 0.187, 14.671], [9.585, 7.722, 16.104], [4.935, 7.18, 14.346], [7.646, 0.003, 16.522], [5.755, 3.444, 13.979], [1.409, 1.549, 16.739], [7.005, 10.112, 12.684], [10.034, 2.285, 15.624], [8.394, 1.883, 17.229], [1.746, 1.372, 19.124], [4.151, 4.963, 13.581], [5.424, 4.458, 16.188], [9.187, 6.326, 9.907], [6.483, 6.773, 15.813], [5.896, 4.263, 20.253], [5.401, 1.857, 15.58]]}, "structure_after_r2SCAN": {"cell_angstrom": [10.5, 10.5, 29.0], "elements": "O O O O O O Si Si Si O O O Si O Si Si Si Si O O O O O Si O O O Si O O Si O O O Si O O O Si O O Si O O O O O Si Si O Si O O O O O Si O O Si O Si O Si Si Si O O Si O O O O Hf Hf O Hf Hf O O Hf O O O Hf O O O O O O O Hf O Hf O O O O O Hf Hf O O O Hf Hf Hf O Hf O Hf O O O Hf O Hf O O O O O Hf O O O O O Hf O O Hf O Hf O O O Hf O O Hf Hf O O O Ce O Ce Gd O Ce O Ce O Gd Ce O O Ce O O O O O O O", "tags": "11001100000011010001100001110101101101101100000100001011100001010101011112222112122221212122212121222122211211112112121221211112221211111111221211111111111111111111111", "positions_angstrom": [[5.805, 7.127, 12.229], [3.21, 5.452, 10.562], [2.245, 6.961, 5.787], [9.739, 0.756, 5.0], [1.014, 1.011, 10.934], [7.46, 9.969, 9.731], [4.377, 3.445, 6.568], [8.325, 4.834, 6.349], [2.793, 5.748, 6.715], [3.972, 4.904, 5.936], [1.731, 2.239, 8.638], [9.006, 8.667, 5.328], [4.344, 0.706, 11.595], [5.137, 1.455, 12.771], [6.05, 4.673, 8.576], [7.861, 0.066, 11.228], [5.438, 9.182, 6.404], [8.047, 7.608, 6.125], [8.058, 1.578, 6.771], [3.424, 1.819, 10.819], [8.626, 6.957, 12.965], [2.16, 9.079, 7.537], [0.265, 2.458, 6.577], [9.608, 6.411, 8.359], [4.755, 3.789, 8.129], [6.978, 3.816, 9.558], [2.936, 7.235, 12.721], [0.386, 10.041, 11.041], [3.973, 8.956, 5.729], [9.359, 3.584, 10.522], [6.451, 1.424, 6.649], [7.642, 1.673, 11.064], [3.053, 2.883, 15.696], [10.213, 9.863, 7.207], [10.494, 3.83, 11.636], [1.499, 3.484, 11.054], [1.187, 9.284, 5.13], [5.513, 6.039, 9.353], [9.246, 2.713, 14.159], [9.506, 5.06, 7.461], [4.757, 9.001, 14.968], [6.343, 5.494, 16.671], [5.422, 9.258, 8.048], [1.712, 4.614, 7.187], [3.032, 2.526, 6.454], [6.487, 8.022, 5.998], [5.645, 2.652, 5.936], [3.883, 6.507, 9.564], [9.346, 2.083, 5.911], [3.34, 6.514, 8.028], [2.411, 8.58, 6.002], [6.914, 4.845, 7.195], [3.623, 9.858, 12.191], [8.411, 7.38, 7.734], [0.335, 9.511, 9.56], [9.394, 10.167, 11.595], [1.958, 2.119, 10.255], [0.404, 7.352, 8.131], [8.251, 6.157, 5.412], [1.647, 2.975, 7.209], [6.047, 0.08, 5.845], [2.884, 8.505, 11.681], [5.942, 1.275, 8.182], [7.786, 3.258, 10.835], [10.173, 9.781, 5.586], [6.011, 10.389, 9.056], [8.738, 3.546, 5.427], [5.128, 0.077, 10.351], [0.667, 8.96, 8.151], [7.241, 4.148, 12.074], [1.312, 8.942, 11.772], [8.774, 4.168, 14.667], [5.335, 6.159, 17.803], [2.238, 4.222, 22.056], [9.235, 4.216, 22.062], [0.486, 0.081, 21.765], [0.491, 6.806, 23.158], [7.503, 5.65, 19.459], [5.594, 9.77, 19.927], [7.489, 5.331, 21.778], [10.544, 0.851, 19.425], [7.489, 0.082, 21.772], [5.74, 5.662, 23.589], [0.47, 2.802, 21.574], [3.987, 1.553, 23.158], [6.719, 2.515, 17.76], [2.236, 0.413, 23.575], [1.633, 5.121, 14.333], [5.735, 2.85, 23.542], [3.011, 6.817, 19.221], [2.246, 8.105, 23.521], [4.005, 8.055, 21.569], [0.482, 1.554, 23.157], [3.308, 6.844, 15.743], [3.996, 6.808, 23.157], [2.149, 4.388, 19.938], [9.242, 8.103, 23.535], [10.226, 0.275, 17.466], [2.242, 5.666, 23.581], [2.23, 2.852, 23.524], [5.741, 9.467, 22.053], [0.408, 4.54, 18.919], [9.238, 0.408, 23.582], [3.99, 0.082, 21.763], [5.746, 8.104, 23.532], [6.686, 2.078, 19.703], [2.683, 4.862, 16.016], [5.741, 4.217, 22.065], [10.147, 2.776, 12.819], [4.048, 5.19, 19.421], [7.643, 5.048, 17.557], [4.725, 2.472, 17.029], [5.732, 0.407, 23.58], [4.815, 1.744, 19.086], [10.357, 2.689, 18.266], [7.485, 1.554, 23.164], [5.684, 6.413, 20.242], [9.237, 9.467, 22.055], [4.205, 8.922, 17.926], [9.244, 5.66, 23.586], [3.995, 2.803, 21.576], [1.083, 4.85, 17.063], [3.993, 5.33, 21.773], [1.299, 7.827, 19.377], [1.436, 8.526, 17.541], [9.951, 9.398, 19.626], [2.296, 9.468, 20.036], [9.228, 2.851, 23.54], [7.483, 2.8, 21.579], [2.239, 9.471, 22.049], [9.07, 4.454, 19.96], [0.487, 5.328, 21.772], [5.569, 7.963, 19.061], [7.485, 7.604, 18.651], [2.489, 5.273, 12.432], [10.348, 6.531, 18.888], [3.671, 0.661, 17.063], [3.742, 4.09, 17.797], [3.693, 0.1, 19.06], [1.917, 10.112, 15.33], [0.485, 8.053, 21.572], [7.493, 6.807, 23.164], [3.07, 8.8, 16.276], [7.495, 8.052, 21.574], [8.446, 1.25, 19.271], [0.32, 5.303, 12.189], [7.638, 6.561, 11.355], [7.896, 1.81, 14.071], [9.289, 8.612, 17.46], [9.977, 5.962, 14.404], [3.523, 7.976, 10.253], [6.44, -0.035, 14.478], [9.684, 7.571, 15.869], [4.975, 6.952, 14.122], [7.807, -0.239, 16.314], [5.926, 3.308, 13.796], [1.572, 1.337, 16.405], [7.03, 9.92, 12.448], [10.176, 2.041, 15.324], [8.571, 1.716, 16.968], [1.912, 1.158, 18.828], [4.184, 4.82, 13.398], [5.556, 4.259, 15.91], [9.233, 6.248, 9.9], [6.649, 6.544, 15.472], [6.044, 4.057, 19.886], [5.647, 1.664, 15.401]]}, "run_times": ["melt and quench of 2 cells with the learned potential PET-MAD, 64 runs (167 atoms): 2,707 to 6,148 s each on 4 vCPUs (AMD EPYC, Intel Xeon).", "r²SCAN relaxation in VASP, 127 runs (167 atoms): 1,610 to 22,745 s each on 16 vCPUs (AMD EPYC, Intel Xeon).", "HSE06 single point in VASP, 4 runs (167 atoms): 1,684 to 2,945 s each on 16 vCPUs (AMD EPYC, Intel Xeon).", "r²SCAN relaxation in VASP, with no result as it passed its time limit: 24,004 s on 16 vCPUs (Intel Xeon)."]}